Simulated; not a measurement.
{"formula": "Rb3UTe4", "space_group": "P2/c", "property": "relaxed structure and formation energy", "method": {"name": "r²SCAN+rVV10", "program": "dft", "known_error": "On compounds of Pa to Cm in our tests, with or without rVV10, it missed over 50 measured formation enthalpies by 0.07 to 0.08 eV per atom and 147 volumes by 2.2% on average."}, "notes": ["A learned potential took the relaxation's first steps, and DFT finished it. No distortion of lower symmetry was looked for, except any that an order of spins or orbitals brings, so the crystal may be unstable against one.", "The values with spin–orbit coupling rest on a further run, with no atom moved and the spins started along c. All the others leave it out. With Pa to Cm we haven't tested the coupling's effect on the formation energy against measurement, and it can differ much between functionals and between programs.", "The hull is built from a list of measured and predicted phases of these elements, in the same method. Most of those were relaxed by a learned potential and then loosely by DFT, which in a few left the potential's cell as it was.", "In our tests the cohesive energies of Th to Cm missed by up to 1 eV per atom.", "A label such as Rb1 counts that element's sites, in the structure's order.", "The formation energy is relative to bcc Rb, α-U and trigonal Te.", "Our list of phases has no other structure of this formula, so none was compared.", "A partly filled 5f shell has several states in r²SCAN, and a calculation can end in one that is up to 0.1 eV per atom above the lowest, with another gap and another ranking of the magnetic orders.", "The moments on uranium are the spins alone, without the orbital moment, which opposes the spin and is usually as large or larger. The real moments on uranium, and their order, may be quite different, or they may vanish.", "Uranium has no stable isotope, so this crystal is radioactive.", "Its gap is called direct or indirect in the zone of the magnetic cell, which is twice as large as the crystal's primitive cell and folds its bands.", "With moments on an open 5f shell, the gap in r²SCAN+rVV10 was typically one to two thirds of HSE06's in our tests, both without spin–orbit coupling, which may narrow them.", "r²SCAN+rVV10 can choose the wrong magnetic order, or give one to a crystal that really has none."], "caution": "Some of these results are doubtful; see the notes after them.", "structure": {"cell": {"a": 8.9, "b": 9.986, "c": 8.038, "beta": 109.46}, "sites": [["Rb", "2e", 0, 0.1096, 0.25], ["Rb", "2e", 0, 0.6064, 0.25], ["Rb", "2f", 0.5, 0.3891, 0.25], ["U", "2f", 0.5, 0.8806, 0.25], ["Te", "4g", 0.2789, 0.3235, 0.5411], ["Te", "4g", 0.3097, 0.1019, 0.002]], "relaxed_in": "r²SCAN+rVV10", "before_relaxation": {"source": "a calculated one from the Alexandria database", "space_group": "P2/c", "cell": {"a": 9.025, "b": 10.139, "c": 8.181, "beta": 109.47}, "sites": [["Rb", "2e", 0, 0.111, 0.25], ["Rb", "2e", 0, 0.6116, 0.25], ["Rb", "2f", 0.5, 0.3876, 0.25], ["U", "2f", 0.5, 0.8819, 0.25], ["Te", "4g", 0.2816, 0.3203, 0.5461], ["Te", "4g", 0.3137, 0.0989, 0.0001]]}}, "values": {"formation_energy_eV_per_atom": -1.136, "energy_above_hull_meV_per_atom": 31, "cohesive_energy_eV_per_atom": 3.45, "band_gap_eV": 0.85, "gap_is_direct": false, "least_direct_gap_eV": 0.87, "density_g_per_cm3": 4.95, "volume_Å3_per_atom": 42.09, "magnetic_order": "antiferromagnetic", "kind_of_order_is_decided_in_this_method": true, "net_moment_μB_per_formula_unit": 0.0, "formation_energy_with_spin_orbit_eV_per_atom": -1.15, "band_gap_with_spin_orbit_eV": 0.81, "dimensions_of_bonding": 3, "is_polar": false, "nearest_neighbours_Å": {"U–Te": 2.94, "Rb–Te": 3.5}, "neighbours": {"Rb1": "6 Te (2 at 3.51, 2 at 3.53 and 2 at 3.90 Å) [RbTe₆ octahedron, uneven bonds, angles 74 to 106°]", "Rb2": "6 Te (2 at 3.50, 2 at 3.97 and 2 at 4.06 Å, the nearest two 157° apart) [RbTe₆ octahedron, uneven bonds, angles 68 to 105°]", "Rb3": "6 Te (2 at 3.57 and 4 at 3.58 Å) [RbTe₆ octahedron, angles 73 to 107°]", "U": "6 Te (2 at 2.94, 2 at 3.05 and 2 at 3.08 Å) [UTe₆ octahedron, angles 81 to 95°]", "Te1": "1 U at 2.94 Å and 5 Rb at 3.50 to 3.97 Å", "Te2": "2 U at 3.05 and 3.08 Å (99° apart) and 4 Rb at 3.53 to 4.06 Å"}, "lowest_mixture_of_other_formulas": [{"formula": "Rb2UTe3", "space_group": "C2/m", "share_of_atoms": 0.75, "formation_energy_eV_per_atom": -1.212, "structure_is_from": "the Materials Project"}, {"formula": "Rb2Te2", "space_group": "Pbam", "share_of_atoms": 0.25, "formation_energy_eV_per_atom": -1.033, "structure_is_from": "the Materials Project"}], "energy_above_that_mixture_meV_per_atom": 31}, "notes_on_the_results": {"notes": ["Through its 6 Te, U shares edges with 2 U. That count leaves out Rb.", "The relaxed crystal is itself among the listed phases, one from Alexandria.", "Spin–orbit coupling changes the gap by at most a third, and on average narrows the direct gaps by under a third of the least one, so the bands are taken not to be inverted by it. Its band edges weren't searched for again with spin–orbit coupling, so its gap with that may be too wide."]}, "run_times": {"relaxation_and_ground_state": ["The learned potential PET-OMat, first guess at the structure, which DFT may not use (16 atoms): 8 s on 4 vCPUs (Intel Xeon).", "r²SCAN+rVV10 single point, 12 runs: from 66 s (16 atoms, 20 k-points, light settings) to 6.5 min (32 atoms, 12 k-points, spin-polarised, light settings) on 4 vCPUs, summing to 29 min.", "r²SCAN+rVV10 single point, 2 runs (spin-polarised): 8 s (32 atoms, 12 k-points, light settings) and 12 s (16 atoms, 64 k-points) on one H100 GPU.", "r²SCAN+rVV10 relaxation (16 atoms, 36 k-points, spin-polarised, 8 steps): 29 min on 4 vCPUs (Intel Xeon Platinum 8488C).", "r²SCAN+rVV10 relaxation, 3 runs (spin-polarised): from 94 s (16 atoms, 60 k-points, 2 steps) to 6.0 min (32 atoms, 36 k-points, 4 steps) on 16 vCPUs (AMD EPYC), summing to 9.8 min.", "r²SCAN+rVV10 single point with band energies, 3 runs (32 atoms, spin-polarised): from 2.2 min (12 k-points, bands at 14 k-points) to 7.9 min (36 k-points, bands at 57 k-points) on 16 vCPUs (AMD EPYC), summing to 15 min.", "r²SCAN+rVV10+SOC single point with band energies (32 atoms, 12 k-points, bands at 14 k-points): 42 min on 16 vCPUs (Intel Xeon).", "Together these used 22 vCPU-hours and 20 s of an H100."]}}